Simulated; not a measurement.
{"formula": "Cs2O", "space_group": "R-3m", "property": "point defect", "of": {"defect": "interstitial H"}, "method": {"name": "HSE06 supercell at one k-point, with the atoms held where r²SCAN+rVV10 left them after a search in PBEsol, and corrected for its size", "program": "VASP 6.6.1, with our DFT code for the band gap and the permittivities, and pydefect 0.10.1 for the correction", "known_error": "Hydrogen's levels were 0.09 eV from measured ones on average in eight semiconductors."}, "notes": ["Charges from +1 to −1 were calculated, in a supercell of 48 atoms whose images lie 11.5 Å apart. There, at one mean-value k-point, away from Γ, VASP relaxed eleven defect structures with PBEsol, and then, with r²SCAN+rVV10, the best at each charge that the defect held. A relaxation stops, often at its first step in the second functional, once it is predicted to gain under 4 meV more in the first or 8 meV in the second, and that gain is counted. One that runs out of steps may have up to 50 meV left. The size correction (after Kumagai and Oba) uses a static permittivity of 5.5 to 13.6 by axis.", "The remaining notes are on the crystal's structure and ground state.", "The gap in r²SCAN+rVV10 is typically 20 to 30% too narrow, by our tests."], "caution": "Some of these results are doubtful; see the notes after them.", "structure": {"cell": {"a": 4.132, "c": 19.421}, "sites": [["Cs", "6c", 0, 0, 0.2553], ["O", "3a", 0, 0, 0]], "relaxed_in": "r²SCAN+rVV10", "starting_structure": "a measured one from the Crystallography Open Database"}, "values": {"stable_charges": null, "transition_levels": null}, "ground_state": {"method": "r²SCAN+rVV10", "program": "our DFT code", "energy_above_hull_meV_per_atom": 0, "magnetic_order": "none"}, "notes_on_the_results": {"notes": ["VASP then ran HSE06 on three of the defect's structures and on the perfect cell, with the atoms held. Those are the states that were stable in r²SCAN or might become so, and the hybrid hasn't tested any other charge. The valence-band top is the perfect cell's highest level, moved by r²SCAN's step from its k-point to the true top, and the gap of 2.3 eV is HSE06's by our DFT code.", "Its levels in HSE06 aren't settled, since not every run finished soundly.", "Counting from the valence-band top, the study from r²SCAN+rVV10's energies, in the same gap, has (+1/−1) at 2.20 eV.", "These further numbers aren't settled. By HSE06's own states, at +1 and −1, the charge is +1 throughout the gap."]}, "run_times": {"this_property": ["Our DFT code, r²SCAN single point, 2 runs (3 atoms): 4 s (108 k-points) and 6 s (500 k-points) on 4 vCPUs (AMD EPYC).", "Our DFT code, r²SCAN single point with band energies, 3 runs (3 atoms, 108 k-points): from 4 s (bands at 11 k-points) to 5 s (bands at 19 k-points) on 4 vCPUs (AMD EPYC), summing to 14 s.", "Our DFT code, HSE06 single point with band energies (3 atoms, 108 k-points, bands at 1 k-point): 6 s on 16 vCPUs (AMD EPYC).", "Our DFT code, r²SCAN single point with band energies (3 atoms, 196 k-points, bands at 4 k-points): 3 s on 4 vCPUs (AMD EPYC 9R45).", "Our DFT code, r²SCAN DFPT Γ-point phonons, permittivity and Born charges with their ground state (3 atoms, 196 k-points, further k-points of its own for the field's response): 29 s on 4 vCPUs (Intel Xeon Platinum 8488C).", "pydefect, finite-size charge corrections, 13 runs: 1 to 4 s each on 4 vCPUs, summing to 31 s.", "Its runs, timed or not, include those on the perfect crystal, and the semilocal search for the defect's structures."]}}